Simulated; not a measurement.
{"formula": "AgCuSn2Se4", "space_group": "Fmm2", "property": "Mössbauer parameters", "of": {"nucleus": "119Sn"}, "method": {"name": "r²SCAN+rVV10", "program": "dft", "known_error": "In our tests its isomer shifts missed 27 measured ones by 0.12 mm/s on average, and its splittings were typically a quarter off, and too large for tin(II)."}, "notes": ["The parameters are for atoms at rest. Velocities are for the γ ray of 23.87 keV. The splitting has the sign of eQVzz, for the excited level's tabulated quadrupole moment Q of −132 mb (Stone, IAEA, INDC(NDS)-0833, 2021).", "The isomer shift is against CaSnO₃ or SnO₂, from the density at the nucleus by a straight line that is fitted to the measured shifts of 27 sites. How well it ranks similar crystals hasn't been tested.", "Spin–orbit coupling is left out, which can move the gradients at and beside Sn. In our tests it moved some heavy elements' by next to nothing, and Bi's in Bi₂Se₃ by over half.", "Where the asymmetry is near 1, the signs and Vzz's axis say little."], "structure": {"cell": {"a": 8.249, "b": 10.029, "c": 9.761}, "sites": [["Ag", "4a", 0, 0, 0], ["Cu", "4a", 0, 0, 0.505], ["Sn", "8b", 0.25, 0.25, 0.2424], ["Se", "8c", 0, 0.231, 0.4175], ["Se", "8d", 0.2346, 0, 0.6508]], "relaxed_in": "r²SCAN+rVV10", "starting_structure": "a calculated one from the Alexandria database"}, "values": {"sites": {"Sn": {"isomer_shift_mm_per_s": 2.63, "quadrupole_splitting_mm_per_s": 0.33, "Vzz_1e21_V_per_m2": -3.58, "asymmetry": 0.89, "Vzz_axis": "along b"}}}, "ground_state": {"method": "r²SCAN+rVV10", "program": "dft", "energy_above_hull_meV_per_atom": 103, "magnetic_order": "none"}, "notes_on_the_results": {"notes": ["By Löwdin's projections, Sn's valence shell holds 1.58 s and 1.97 p electrons, of which the p orbital along the axis of Vzz holds 0.67 electrons, and the two across it 0.65 each on average. These counts move charge from anions to cations, so they compare only between sites with like neighbours, and to about 0.03 electron. In our tests an imbalance of under 0.2 electron followed the gradient poorly. In a few test crystals an s electron was worth about +3.6 mm/s of shift, and a p electron −0.4."]}, "run_times": {"this_property": ["r²SCAN+rVV10 single point with electric field gradients, 2 runs (8 atoms): 22 s (10×10×10 k-mesh) and 49 s (13×13×13 k-mesh) on 16 vCPUs (AMD EPYC).", "r²SCAN+rVV10 single point (8 atoms, 432 k-points): 59 s on 4 vCPUs (AMD EPYC).", "Together these used 23 vCPU-minutes."]}}